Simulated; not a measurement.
{"material": "C2/m Pt₃Si(10-1) on I-43d Cu₁₅Si₄(110)", "family": "joints between two conductors", "design": {"substrate": "Cu15Si4", "film": "Pt3Si", "fit": 1}, "method": "One abrupt interface between two stoichiometric slabs in vacuum, at 0 K, with the film strained to the substrate. Indices are on the axes of each space group's standard setting. Each crystal was relaxed beforehand in r²SCAN+rVV10 in VASP. The learned potential PET-MAD ranked its faces and endings, and with D3 chose the arrangement, and but for magnetic metals and some other magnets set the film's thinning and inner displacements and each slab's far face, which DFT holds as they are. r²SCAN+rVV10 in our DFT code (PAW, 480 eV, dipole correction) relaxed up to 6 Å on each side of the interface, and the same atoms of each slab alone, for up to three pairs of endings. The values are those of the pair with the highest work of separation less the cost of its two cuts, which is the potential's less what the bare slabs gain in DFT.", "check_against_measurements": {"summary": "The works were compared with published values for 30 pairs. The 6 pairs of solid elements, whose values rest on estimated surface energies, were 0.27 J/m² off (root mean square), but the 24 of a metal on a carbide, nitride or boride, mostly measured as liquid drops and then raised by 28% (the median by which the solid metals' calculated surface energies exceed their liquids' measured surface tensions), were 1.3 J/m² too high on average, and their differences hardly beat predicting none (1.15 against 1.26 J/m²). The work functions of 41 faces, nearly all of elements, were 0.31 eV off, and 0.11 eV too low on average. Works between other compounds, and the distance, are unchecked. About a fifth of the library was added after this comparison: most of its magnets, ordered alloys and semimetals, every crystal of over 24 atoms, and those with Pr, Nd or a noble gas.", "properties": {"work of separation": {"bar": "missed, with an error in a change of 1.18 J/m², against a bar of 0.45 and 1.44 for predicting no change", "least_change_taken_as_resolved": "1.45 J/m²"}, "contact potential": {"bar": "missed, with an error in a change of 0.41 eV, against a bar of 0.30 and 0.82 for predicting no change", "least_change_taken_as_resolved": "0.45 eV"}}}, "warnings": ["Only those faces of Cu₁₅Si₄ that have small cells were tried, so it may have one of lower energy.", "Nothing tests how far the two crystals would react in time, or whether this interface could be grown. Other faces, endings or oxygen contents can give very different values."], "caution": "Some of these results are doubtful; see the notes after them.", "substrate": {"formula": "Cu15Si4", "space_group": "I-43d", "lattice_lengths_A": [9.591, 9.591, 9.591], "face": "(110)", "cells_in_the_ending": 1, "outer_planes_before_relaxing": "Cu₂, Cu₂ at 0.4 Å, Cu at 0.7 Å, Cu₃ at 1.1 Å", "on_the_relaxed_bare_face": "each element's outermost atom lies at a depth of 0.0 Å for Cu and 1.2 Å for Si", "bare_work_function_eV": 4.43}, "film": {"formula": "Pt3Si", "space_group": "C2/m", "lattice_lengths_A": [7.682, 7.844, 5.382], "face": "(10-1)", "cells_in_the_ending": 1, "outer_planes_before_relaxing": "Si, Pt at 0.3 Å, Pt₄ at 1.1 Å, Pt at 1.9 Å", "on_the_relaxed_bare_face": "each element's outermost atom lies at a depth of 0.0 Å for Si and 0.4 Å for Pt", "note": "The lattice lengths are the unstrained crystal's, and the bare levels the strained film's.", "bare_work_function_eV": 5.21}, "fit": "3 cells of Pt₃Si(10-1) on 2 of Cu₁₅Si₄(110), with [1-11] along [001], in 130.1 Å² and 272 atoms; the film is strained by −0.2% and −1.4% in the plane and +0.9% along its normal", "values": {"work_of_separation_J_per_m2": 3.19, "shortest_distance_across_A": 2.35, "contact_potential_eV": 0.78}, "standard_errors": {}, "definitions": {"work_of_separation_J_per_m2": "The energy to part the interface into two relaxed slabs, with the film still strained.", "shortest_distance_across_A": "The shortest distance between an atom of the substrate and one of the film.", "contact_potential_eV": "The film's work function less the substrate's, on the bare faces that join."}, "search": ["the learned potential PET-MAD, with D3's dispersion, relaxed 96 placings of 3 pairs of endings, and has a work of separation of 3.59 J/m² for this one", "Cu₁₅Si₄ ends, before relaxing and in one cell of its face, in Cu₂, Cu₂ at 0.4 Å, Cu at 0.7 Å, Cu₃ at 1.1 Å", "Pt₃Si ends, before relaxing and in one cell of its face, in Si, Pt at 0.3 Å, Pt₄ at 1.1 Å, Pt at 1.9 Å"], "other_endings": ["in the same DFT with Cu₁₅Si₄ ending in Cu₃, Cu₂Si at 0.5 Å, Si₂ at 1.0 Å, Cu₂Si at 1.5 Å, which ranks 0.23 J/m² behind: contact potential +0.59 eV and work of separation 2.97 J/m², with a bare work function of 4.61 eV for Cu₁₅Si₄ and Si–Cu nearest across (its joined cell's furthest atom, of Si, moved 2.94 Å; less sure, for a rearranged joined cell and the start of a reaction or of mixing)", "in the same DFT with Cu₁₅Si₄ ending in Cu, Cu₃ at 0.5 Å, Cu₂Si at 0.9 Å, Si₂ at 1.4 Å (the cut goes through a plane of Cu₂, and leaves it partly filled, with Cu), which ranks 0.42 J/m² behind: contact potential +0.73 eV and work of separation 2.82 J/m², with a bare work function of 4.48 eV for Cu₁₅Si₄ and Si–Cu nearest across (its joined cell's furthest atom, of Cu, moved 1.18 Å)"], "bonding": "shortest distance across 2.35 Å (Pt–Si, the film's atom first); contacts within 1.17 times their covalent radii and 0.7 Å of both atoms' shortest: Pt–Si 3.1 per nm² at 2.35–2.77 Å, Si–Cu 8.5 per nm² at 2.36–2.82 Å, Pt–Cu 39.2 per nm² at 2.49–3.08 Å", "structure": {"cell_A": [[5.538, 7.831, 0.0], [-11.075, 7.831, 0.0], [0.0, 0.0, 40.32]], "symbols": "Cu Cu Cu Si Cu Cu Si Si Cu Cu Si Cu Cu Cu Cu Cu Cu Cu Cu Cu Cu Cu Si Cu Cu Si Si Cu Cu Si Cu Cu Cu Cu Cu Cu Cu Cu Cu Cu Cu Si Cu Cu Si Si Cu Cu Si Cu Cu Cu Cu Cu Cu Cu Cu Cu Cu Cu Si Cu Cu Si Si Cu Cu Si Cu Cu Cu Cu Cu Cu Cu Cu Cu Cu Cu Si Cu Cu Si Si Cu Cu Si Cu Cu Cu Cu Cu Cu Cu Cu Cu Cu Cu Si Cu Cu Si Si Cu Cu Si Cu Cu Cu Cu Cu Cu Cu Cu Cu Cu Cu Si Cu Cu Si Si Cu Cu Si Cu Cu Cu Cu Cu Cu Cu Cu Cu Cu Cu Si Cu Cu Si Si Cu Cu Si Cu Cu Cu Cu Cu Cu Cu Cu Si Pt Pt Pt Pt Pt Pt Si Si Pt Pt Pt Pt Pt Pt Si Si Pt Pt Pt Pt Pt Pt Si Si Pt Pt Pt Pt Pt Pt Si Si Pt Pt Pt Pt Pt Pt Si Si Pt Pt Pt Pt Pt Pt Si Si Pt Pt Pt Pt Pt Pt Si Si Pt Pt Pt Pt Pt Pt Si Si Pt Pt Pt Pt Pt Pt Si Si Pt Pt Pt Pt Pt Pt Si Si Pt Pt Pt Pt Pt Pt Si Si Pt Pt Pt Pt Pt Pt Si Si Pt Pt Pt Pt Pt Pt Si Si Pt Pt Pt Pt Pt Pt Si Si Pt Pt Pt Pt Pt Pt Si", "substrate_atoms": 152, "positions_from_the_learned_potential_A": [[-0.66, 4.23, 7.03], [-7.58, 11.17, 7.05], [-5.22, 13.85, 7.15], [-5.84, 9.53, 7.21], [4.12, 7.81, 7.31], [1.67, 4.99, 7.5], [1.16, 2.66, 7.72], [-0.24, 6.53, 7.71], [-8.04, 8.97, 8.06], [-5.56, 11.68, 8.35], [3.82, 5.54, 8.24], [-3.81, 9.97, 8.45], [1.99, 7.31, 8.37], [-10.29, 8.19, 8.51], [0.06, 4.54, 9.28], [-8.26, 11.21, 9.36], [-2.07, 5.92, 9.56], [-5.99, 9.6, 9.63], [4.16, 7.44, 9.75], [0.08, 6.93, 10.05], [0.67, 2.36, 10.23], [2.24, 5.62, 10.24], [-4.43, 11.39, 10.56], [-6.6, 12.48, 10.64], [-8.23, 9.24, 10.86], [-10.35, 7.84, 11.08], [-6.2, 7.82, 11.15], [-4.08, 9.2, 11.48], [0.37, 4.57, 11.68], [2.52, 3.59, 11.75], [-1.87, 5.59, 12.01], [-6.22, 10.29, 11.97], [4.23, 6.85, 12.14], [0.08, 7.44, 12.48], [0.89, 1.85, 12.64], [2.08, 5.87, 12.81], [-4.09, 11.25, 12.98], [-6.86, 12.34, 13.14], [-6.03, 8.23, 13.48], [-2.08, 7.34, 13.66], [-7.95, 9.88, 13.67], [-0.24, 5.53, 13.91], [1.45, 3.82, 14.01], [-3.8, 9.02, 14.17], [3.89, 6.54, 14.49], [-5.77, 10.48, 14.59], [-5.2, 12.96, 14.79], [0.03, 7.73, 15.0], [1.14, 1.62, 15.1], [1.69, 5.91, 15.28], [-0.75, 3.44, 15.41], [-7.4, 12.07, 15.53], [-5.43, 8.44, 15.91], [-5.49, 15.14, 16.0], [-7.55, 9.78, 16.27], [-0.5, 5.76, 16.44], [1.46, 3.51, 16.53], [-5.46, 10.55, 17.34], [3.43, 6.24, 16.9], [-0.46, 1.63, 17.03], [1.17, 7.4, 17.13], [-9.31, 8.44, 17.32], [-5.51, 13.02, 17.38], [-7.58, 11.7, 17.96], [-0.7, 3.87, 17.91], [1.38, 5.22, 18.3], [-5.29, 8.25, 18.48], [-5.79, 15.28, 18.44], [-7.46, 9.48, 18.84], [-1.22, 6.1, 18.92], [1.41, 2.8, 18.93], [-5.23, 11.91, 19.62], [3.73, 5.87, 19.24], [-1.06, 1.85, 19.39], [0.88, 7.27, 19.45], [-9.65, 8.38, 19.73], [-3.43, 12.06, 7.03], [0.72, 11.17, 7.05], [-2.45, 6.02, 7.15], [2.46, 9.53, 7.21], [-4.19, 7.81, 7.31], [-6.64, 4.99, 7.5], [-1.61, 10.49, 7.72], [-8.54, 6.53, 7.71], [0.26, 8.97, 8.06], [-2.79, 3.85, 8.35], [-4.49, 5.54, 8.24], [-1.04, 2.14, 8.45], [-6.32, 7.31, 8.37], [-1.98, 8.19, 8.51], [-2.71, 12.37, 9.28], [0.04, 11.21, 9.36], [-4.84, 13.75, 9.56], [2.31, 9.6, 9.63], [-4.15, 7.44, 9.75], [-8.22, 6.93, 10.05], [-2.1, 10.19, 10.23], [-6.06, 5.62, 10.24], [-1.67, 3.56, 10.56], [-3.83, 4.65, 10.64], [0.08, 9.24, 10.86], [-2.04, 7.84, 11.08], [2.11, 7.82, 11.15], [-1.31, 1.37, 11.48], [-2.4, 12.4, 11.68], [-0.24, 11.42, 11.75], [-4.64, 13.42, 12.01], [-3.45, 2.46, 11.97], [-4.08, 6.85, 12.14], [-8.23, 7.44, 12.48], [-1.88, 9.68, 12.64], [-6.23, 5.87, 12.81], [-1.32, 3.41, 12.98], [-4.09, 4.51, 13.14], [2.28, 8.23, 13.48], [-4.85, 15.17, 13.66], [0.35, 9.88, 13.67], [-3.01, 13.36, 13.91], [-1.32, 11.65, 14.01], [-1.03, 1.19, 14.17], [-4.41, 6.56, 14.49], [-3.01, 2.65, 14.56], [-2.4, 5.11, 14.76], [-8.25, 7.76, 15.01], [-1.61, 9.47, 15.08], [-6.6, 5.97, 15.3], [-3.55, 11.3, 15.39], [-4.64, 4.28, 15.49], [2.86, 8.4, 15.84], [-2.71, 7.36, 15.93], [0.65, 9.78, 16.24], [-3.27, 13.65, 16.39], [-1.33, 11.46, 16.48], [-2.71, 2.72, 17.09], [-4.9, 6.31, 16.96], [-3.14, 9.54, 16.96], [-7.18, 7.46, 17.29], [-0.95, 8.32, 17.41], [-2.77, 5.19, 17.23], [-4.8, 3.93, 17.81], [-3.38, 11.8, 17.89], [-6.82, 5.32, 18.32], [3.0, 8.18, 18.34], [-3.0, 7.57, 18.24], [0.96, 9.57, 18.77], [-3.69, 13.96, 18.84], [-1.46, 10.49, 18.73], [-2.78, 3.91, 19.33], [-4.26, 5.99, 19.29], [-3.71, 9.98, 19.3], [-7.22, 7.26, 19.84], [-1.43, 8.27, 19.92], [-1.39, 7.93, 33.29], [-4.09, 4.02, 32.92], [-5.35, 6.46, 32.34], [0.19, 9.41, 32.34], [-2.59, 1.88, 32.38], [-2.59, 6.16, 32.38], [-1.03, 4.02, 31.52], [-3.79, 7.93, 31.29], [-4.28, 4.02, 30.71], [-1.43, 7.93, 30.42], [-2.65, 2.59, 29.64], [-2.65, 5.44, 29.64], [-5.44, 5.8, 29.59], [0.1, 10.07, 29.59], [-3.84, 7.93, 28.91], [-1.1, 4.01, 28.48], [-1.47, 7.93, 28.09], [-4.24, 4.02, 27.72], [-5.48, 6.5, 26.93], [0.1, 9.37, 26.93], [2.87, 9.7, 26.93], [-2.71, 6.17, 26.93], [-1.14, 4.02, 26.14], [-3.89, 7.93, 25.78], [-4.32, 4.06, 25.32], [-1.5, 7.91, 24.98], [-2.73, 2.6, 24.28], [-2.66, 5.45, 24.21], [-5.53, 5.9, 24.29], [0.03, 10.02, 24.21], [1.75, 7.96, 23.46], [-1.06, 4.18, 22.8], [-1.38, 8.02, 22.62], [-4.47, 4.12, 22.6], [0.1, 6.48, 21.67], [0.05, 1.58, 21.65], [-2.49, 2.7, 21.52], [-2.58, 5.95, 21.4], [-0.32, 4.16, 20.26], [-3.77, 7.95, 20.68], [-6.93, 7.93, 33.29], [-4.09, 11.85, 32.92], [-5.35, 14.29, 32.34], [-5.35, 9.41, 32.34], [-2.59, 9.71, 32.38], [-8.13, 6.16, 32.38], [-1.03, 11.85, 31.52], [-9.33, 7.93, 31.29], [-4.28, 11.85, 30.71], [-6.97, 7.93, 30.42], [-2.65, 10.42, 29.64], [-2.65, 13.27, 29.64], [-5.44, 13.63, 29.59], [-5.44, 10.07, 29.59], [-9.38, 7.93, 28.91], [-1.1, 11.84, 28.48], [-7.01, 7.93, 28.09], [-4.24, 11.85, 27.72], [-5.48, 14.33, 26.93], [-5.44, 9.37, 26.93], [-2.67, 9.7, 26.93], [-8.24, 6.17, 26.93], [-1.14, 11.85, 26.14], [-9.45, 7.92, 25.83], [-4.17, 11.98, 25.39], [-7.14, 7.94, 25.04], [-2.73, 10.48, 24.3], [-2.69, 13.3, 23.86], [-5.54, 13.5, 24.19], [-5.49, 10.13, 24.21], [-3.84, 7.96, 23.42], [-1.26, 11.69, 22.73], [-6.32, 8.26, 22.87], [-4.62, 11.81, 22.17], [-5.45, 6.49, 21.55], [0.4, 9.31, 21.43], [-2.58, 9.88, 21.62], [-2.31, 12.52, 20.69], [-5.29, 3.87, 20.1], [-8.71, 6.63, 21.69], [4.15, 7.93, 33.29], [1.45, 4.02, 32.92], [0.19, 6.46, 32.34], [0.19, 1.58, 32.34], [-8.13, 9.71, 32.38], [2.95, 6.16, 32.38], [-6.57, 11.85, 31.52], [1.74, 7.93, 31.29], [1.26, 4.02, 30.71], [4.11, 7.93, 30.42], [-8.19, 10.42, 29.64], [2.88, 5.44, 29.64], [0.1, 5.8, 29.59], [0.1, 2.24, 29.59], [1.7, 7.93, 28.91], [-6.64, 11.84, 28.48], [4.07, 7.93, 28.09], [1.3, 4.02, 27.72], [0.06, 6.5, 26.93], [0.1, 1.54, 26.93], [-8.21, 9.7, 26.93], [2.83, 6.17, 26.93], [-6.67, 11.85, 26.14], [1.65, 7.94, 25.77], [1.32, 3.98, 25.39], [4.07, 7.95, 25.01], [-8.23, 10.37, 24.18], [2.84, 5.44, 24.26], [0.1, 5.75, 24.29], [0.01, 2.37, 24.25], [-9.71, 7.88, 23.52], [-6.89, 11.83, 22.77], [4.48, 7.64, 22.72], [1.34, 4.0, 22.39], [-5.4, 14.29, 20.9], [-5.64, 9.46, 20.84], [-8.2, 9.09, 21.65], [2.88, 6.3, 21.57], [-7.71, 11.54, 20.52], [2.53, 8.44, 20.67]], "relaxed_positions_A": [[-0.66, 4.23, 7.03], [-7.58, 11.17, 7.05], [-5.22, 13.85, 7.15], [-5.84, 9.53, 7.21], [4.12, 7.81, 7.31], [1.67, 4.99, 7.5], [1.16, 2.66, 7.72], [-0.24, 6.53, 7.71], [-8.04, 8.97, 8.06], [-5.56, 11.68, 8.35], [3.82, 5.54, 8.24], [-3.81, 9.97, 8.45], [1.99, 7.31, 8.37], [-10.29, 8.19, 8.51], [0.06, 4.54, 9.28], [-8.26, 11.21, 9.36], [-2.07, 5.92, 9.56], [-5.99, 9.6, 9.63], [4.16, 7.44, 9.75], [0.08, 6.93, 10.05], [0.67, 2.36, 10.23], [2.24, 5.62, 10.24], [-4.43, 11.39, 10.56], [-6.6, 12.48, 10.64], [-8.23, 9.24, 10.86], [-10.35, 7.84, 11.08], [-6.2, 7.82, 11.15], [-4.08, 9.2, 11.48], [0.37, 4.57, 11.68], [2.52, 3.59, 11.75], [-1.87, 5.59, 12.01], [-6.22, 10.29, 11.97], [4.23, 6.85, 12.14], [0.08, 7.44, 12.48], [0.89, 1.85, 12.64], [2.08, 5.87, 12.81], [-4.09, 11.25, 12.98], [-6.86, 12.34, 13.14], [-6.03, 8.23, 13.48], [-2.08, 7.34, 13.66], [-7.95, 9.88, 13.67], [-0.24, 5.53, 13.91], [1.45, 3.82, 14.01], [-3.8, 9.02, 14.17], [3.89, 6.54, 14.49], [-5.77, 10.48, 14.59], [-5.2, 12.96, 14.82], [0.02, 7.72, 15.01], [1.14, 1.63, 15.12], [1.68, 5.9, 15.29], [-0.73, 3.43, 15.42], [-7.39, 12.06, 15.54], [-5.45, 8.43, 15.91], [-5.53, 15.15, 16.01], [-7.57, 9.77, 16.28], [-0.5, 5.76, 16.49], [1.47, 3.56, 16.57], [-5.46, 10.56, 17.36], [3.39, 6.19, 16.95], [-0.41, 1.66, 17.08], [1.18, 7.37, 17.13], [-9.31, 8.38, 17.34], [-5.52, 13.02, 17.42], [-7.58, 11.7, 17.98], [-0.72, 3.88, 17.96], [1.4, 5.21, 18.44], [-5.28, 8.26, 18.49], [-5.77, 15.3, 18.46], [-7.47, 9.47, 18.86], [-1.3, 6.08, 19.02], [1.35, 2.76, 18.95], [-5.21, 11.94, 19.69], [3.85, 5.87, 19.3], [-1.1, 1.84, 19.42], [0.77, 7.32, 19.41], [-9.61, 8.36, 19.77], [-3.43, 12.06, 7.03], [0.72, 11.17, 7.05], [-2.45, 6.02, 7.15], [2.46, 9.53, 7.21], [-4.19, 7.81, 7.31], [-6.64, 4.99, 7.5], [-1.61, 10.49, 7.72], [-8.54, 6.53, 7.71], [0.26, 8.97, 8.06], [-2.79, 3.85, 8.35], [-4.49, 5.54, 8.24], [-1.04, 2.14, 8.45], [-6.32, 7.31, 8.37], [-1.98, 8.19, 8.51], [-2.71, 12.37, 9.28], [0.04, 11.21, 9.36], [-4.84, 13.75, 9.56], [2.31, 9.6, 9.63], [-4.15, 7.44, 9.75], [-8.22, 6.93, 10.05], [-2.1, 10.19, 10.23], [-6.06, 5.62, 10.24], [-1.67, 3.56, 10.56], [-3.83, 4.65, 10.64], [0.08, 9.24, 10.86], [-2.04, 7.84, 11.08], [2.11, 7.82, 11.15], [-1.31, 1.37, 11.48], [-2.4, 12.4, 11.68], [-0.24, 11.42, 11.75], [-4.64, 13.42, 12.01], [-3.45, 2.46, 11.97], [-4.08, 6.85, 12.14], [-8.23, 7.44, 12.48], [-1.88, 9.68, 12.64], [-6.23, 5.87, 12.81], [-1.32, 3.41, 12.98], [-4.09, 4.51, 13.14], [2.28, 8.23, 13.48], [-4.85, 15.17, 13.66], [0.35, 9.88, 13.67], [-3.01, 13.36, 13.91], [-1.32, 11.65, 14.01], [-1.03, 1.19, 14.17], [-4.41, 6.56, 14.5], [-3.0, 2.64, 14.58], [-2.4, 5.1, 14.78], [-8.26, 7.76, 15.01], [-1.61, 9.47, 15.09], [-6.6, 5.98, 15.31], [-3.53, 11.3, 15.39], [-4.63, 4.28, 15.5], [2.87, 8.38, 15.85], [-2.7, 7.34, 15.95], [0.65, 9.76, 16.26], [-3.27, 13.64, 16.41], [-1.31, 11.47, 16.48], [-2.69, 2.7, 17.12], [-4.9, 6.3, 16.99], [-3.13, 9.54, 16.96], [-7.17, 7.45, 17.31], [-0.93, 8.29, 17.47], [-2.76, 5.17, 17.28], [-4.8, 3.94, 17.84], [-3.4, 11.79, 17.88], [-6.86, 5.29, 18.35], [2.99, 8.15, 18.36], [-3.0, 7.58, 18.25], [1.0, 9.62, 18.81], [-3.7, 13.94, 18.89], [-1.42, 10.47, 18.71], [-2.81, 3.87, 19.41], [-4.22, 6.0, 19.33], [-3.66, 9.97, 19.3], [-7.2, 7.25, 19.87], [-1.47, 8.3, 19.99], [-1.37, 7.93, 33.32], [-4.07, 4.02, 32.95], [-5.32, 6.46, 32.37], [0.21, 9.41, 32.37], [-2.57, 1.88, 32.41], [-2.57, 6.16, 32.41], [-1.01, 4.02, 31.55], [-3.77, 7.93, 31.32], [-4.25, 4.02, 30.74], [-1.41, 7.94, 30.45], [-2.63, 2.59, 29.68], [-2.63, 5.44, 29.67], [-5.42, 5.8, 29.62], [0.12, 10.07, 29.63], [-3.82, 7.94, 28.94], [-1.08, 4.01, 28.51], [-1.45, 7.94, 28.12], [-4.21, 4.02, 27.75], [-5.45, 6.5, 26.96], [0.13, 9.37, 26.96], [2.89, 9.7, 26.96], [-2.68, 6.17, 26.96], [-1.11, 4.02, 26.17], [-3.87, 7.94, 25.82], [-4.33, 4.05, 25.37], [-1.5, 7.91, 25.03], [-2.75, 2.61, 24.33], [-2.67, 5.44, 24.26], [-5.53, 5.87, 24.3], [-0.0, 10.02, 24.24], [1.73, 7.98, 23.51], [-1.07, 4.19, 22.84], [-1.35, 8.08, 22.67], [-4.46, 4.08, 22.61], [0.1, 6.52, 21.68], [0.12, 1.62, 21.64], [-2.47, 2.6, 21.6], [-2.61, 5.99, 21.48], [-0.35, 4.15, 20.35], [-3.84, 7.95, 20.71], [-6.91, 7.93, 33.32], [-4.07, 11.85, 32.95], [-5.32, 14.29, 32.37], [-5.32, 9.41, 32.37], [-2.57, 9.71, 32.41], [-8.1, 6.16, 32.41], [-1.01, 11.85, 31.55], [-9.31, 7.93, 31.32], [-4.25, 11.85, 30.74], [-6.94, 7.94, 30.45], [-2.63, 10.43, 29.68], [-2.63, 13.28, 29.67], [-5.42, 13.63, 29.62], [-5.41, 10.07, 29.63], [-9.35, 7.94, 28.94], [-1.08, 11.85, 28.51], [-6.99, 7.94, 28.12], [-4.21, 11.85, 27.75], [-5.45, 14.33, 26.96], [-5.41, 9.37, 26.96], [-2.65, 9.7, 26.96], [-8.22, 6.17, 26.96], [-1.11, 11.86, 26.17], [-9.42, 7.93, 25.86], [-4.22, 11.96, 25.42], [-7.12, 7.93, 25.06], [-2.74, 10.48, 24.33], [-2.69, 13.33, 23.98], [-5.54, 13.53, 24.26], [-5.49, 10.09, 24.28], [-3.82, 7.93, 23.46], [-1.27, 11.73, 22.81], [-6.25, 8.3, 22.87], [-4.69, 11.81, 22.27], [-5.47, 6.46, 21.59], [0.4, 9.36, 21.44], [-2.67, 9.87, 21.68], [-2.38, 12.48, 20.77], [-5.36, 3.93, 20.13], [-8.65, 6.62, 21.78], [4.17, 7.93, 33.32], [1.47, 4.02, 32.95], [0.21, 6.46, 32.37], [0.21, 1.58, 32.37], [-8.11, 9.71, 32.41], [2.97, 6.16, 32.41], [-6.54, 11.85, 31.55], [1.77, 7.93, 31.32], [1.28, 4.02, 30.74], [4.13, 7.94, 30.45], [-8.17, 10.43, 29.68], [2.91, 5.44, 29.67], [0.12, 5.8, 29.62], [0.12, 2.24, 29.63], [1.72, 7.94, 28.94], [-6.62, 11.85, 28.51], [4.09, 7.94, 28.12], [1.32, 4.02, 27.75], [0.08, 6.5, 26.96], [0.13, 1.54, 26.96], [-8.18, 9.7, 26.96], [2.86, 6.17, 26.96], [-6.65, 11.86, 26.17], [1.68, 7.95, 25.82], [1.32, 3.99, 25.41], [4.08, 7.97, 25.01], [-8.21, 10.36, 24.2], [2.86, 5.46, 24.31], [0.1, 5.77, 24.31], [0.01, 2.37, 24.27], [-9.71, 7.9, 23.54], [-6.97, 11.85, 22.76], [4.47, 7.74, 22.7], [1.36, 4.04, 22.44], [-5.35, 14.32, 21.02], [-5.62, 9.53, 20.82], [-8.15, 9.08, 21.68], [2.9, 6.31, 21.62], [-7.8, 11.55, 20.49], [2.46, 8.4, 20.65]], "largest_force_eV_per_A": 0.036}, "notes_on_the_results": {"warnings": ["The joined cell has rearranged, moving an atom of Si in Pt₃Si by 2.1 Å, and another search could end elsewhere.", "The crystals have begun to react or mix, and the values include that. These atoms have lost at least half of their shortest bonds to their own crystal, and are bonded to the other: 1 Pt of Pt₃Si (from Si to Si)."]}, "run_times": ["structure search with the learned potential PET-MAD and D3 (272 atoms): 1,210 s on 16 vCPUs (Intel Xeon).", "r²SCAN+rVV10 relaxation of a slab in our DFT code, 7 runs (120 to 272 atoms): 221 to 1,780 s each on 16 vCPUs (AMD EPYC, Intel Xeon).", "r²SCAN+rVV10 single point of a slab in our DFT code, 3 runs (272 atoms): 787 to 1,546 s each on 60 vCPUs (AMD EPYC, Intel Xeon).", "r²SCAN+rVV10 single point of a slab in our DFT code, 4 runs (120 to 152 atoms): 271 to 764 s each on 16 vCPUs (AMD EPYC, Intel Xeon)."]}